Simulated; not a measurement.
{"material": "amorphous Sc₀.₆Y₀.₄O₁.₅ on 4H-SiC", "family": "amorphous insulators on GaN and silicon carbide", "design": {"channel": "4H-SiC", "host": "Sc", "guest": "Y", "share": 0.4, "nitrogen": 0}, "what": "one periodic stack of amorphous Sc₀.₆Y₀.₄O₁.₅ and 4H-SiC(0001), with two interfaces", "formula": "Sc24Y16C120H24O72Si120", "method": "Quenched from the melt with the learned potential PET-MAD, and partly relaxed in r²SCAN with the channel's inner planes held. The barriers use this stack's line-up, HSE06 edges for the channel, and dielectric-dependent PBE0 edges for the vibrating glass. The channel is two mirrored halves, whose backs are capped with hydrogen and face each other across a gap.", "check_against_measurements": {"summary": "Barriers for holes were compared with 18 photoemission values from three groups, mostly of simple oxides on GaN. A change of insulator within one group's values was 0.63 eV off, against 1.03 eV for predicting no change, but among the metal oxides alone it was hardly better than predicting no change. Barriers for electrons failed the same check (1.6 eV off, no better than no change), and oxynitrides, the interface's own dipole and the other properties are unchecked.", "properties": {"barrier for holes": {"bar": "missed, with an error in a change of 0.63 eV, where 0.5 was allowed and predicting no change gives 1.03", "least_change_taken_as_resolved": "0.65 eV"}}, "failed": {"barrier for electrons": "an error in a change of 1.63 eV, against a bar of 0.50 and 1.60 for predicting no change"}}, "known_limit": "Against 12 measured cases on GaN and SiC, ten of this method's conduction edges were within about 0.8 eV, as often high as low. MgO's was about 3 eV too low, and that of an oxide of Al and Ti 1.5 eV too high. So a change in the barrier for electrons between insulators was no better than predicting none.", "caveats": ["By our own rule, a cell is partly crystallised if its cations' strongest Bragg peak is over half a perfect crystal's. Glassy ones have 0.15 to 0.4 of it, and some lie between.", "The hybrid's gaps of these glasses can miss those of real films by about 2 eV either way. Silica's is 9.9 eV against a measured 8.9 (Afanas'ev and Stesmans, 2000), and MgO's barriers on GaN are 2.3 eV for holes and 0.1 for electrons, against a measured 1.2 and 2.8 (Supardan and colleagues, 2019)."], "quench_ps": 13.8, "partly_crystallised": false, "strongest_bragg_peak_of_the_cations": 0.49, "barriers_ev": {"electrons": 0.197, "holes": 2.476}, "r2scan_gap_at_one_k_point_ev": 2.327, "largest_force_left_ev_angstrom": 0.046, "structure_from_learned_potential": {"lattice_angstrom": [[9.228, 5.328, 0.0], [-9.228, 5.328, 0.0], [0.0, 0.0, 46.606]], "sites_fractional": [["Si", 0.9977, 0.4999, 0.5884], ["Si", 0.1664, 0.8378, 0.5887], ["Si", 1.0, 0.0023, 0.589], ["Si", 0.1645, 0.3323, 0.5886], ["Si", 0.3351, 0.6683, 0.5895], ["Si", 0.3324, 0.1696, 0.5888], ["Si", 0.5011, 0.5064, 0.5869], ["Si", 0.6652, 0.8387, 0.5888], ["Si", 0.4993, 0.0043, 0.5881], ["Si", 0.6662, 0.3375, 0.5857], ["Si", 0.8329, 0.6702, 0.5883], ["Si", 0.8302, 0.1709, 0.5882], ["C", 0.1663, 0.6685, 0.5761], ["C", 0.332, 0.0032, 0.5748], ["C", 0.166, 0.1671, 0.5748], ["C", 0.3314, 0.5011, 0.5748], ["C", 0.4987, 0.8356, 0.5748], ["C", 0.4977, 0.3359, 0.5743], ["C", 0.6684, 0.6727, 0.5744], ["C", 0.8335, 0.0041, 0.5755], ["C", 0.6655, 0.1697, 0.5738], ["C", 0.8347, 0.5045, 0.5742], ["C", 0.9993, 0.8357, 0.5748], ["C", 0.9988, 0.3351, 0.5747], ["Si", 0.1667, 0.6669, 0.5347], ["Si", 0.3328, 0.0005, 0.5343], ["Si", 0.1665, 0.1665, 0.5343], ["Si", 0.3327, 0.5003, 0.5343], ["Si", 0.4996, 0.8333, 0.5344], ["Si", 0.4989, 0.3333, 0.5338], ["Si", 0.6672, 0.6681, 0.534], ["Si", 0.8334, 0.0007, 0.5345], ["Si", 0.6665, 0.1668, 0.5337], ["Si", 0.8341, 0.5012, 0.5338], ["Si", 0.9998, 0.8338, 0.5342], ["Si", 0.9998, 0.3336, 0.5342], ["C", 0.1667, 0.5, 0.5206], ["C", 0.3333, 0.8333, 0.5206], ["C", 0.1667, 1.0, 0.5206], ["C", 0.3333, 0.3333, 0.5206], ["C", 0.5, 0.6667, 0.5206], ["C", 0.5, 0.1667, 0.5206], ["C", 0.6667, 0.5, 0.5206], ["C", 0.8333, 0.8333, 0.5206], ["C", 0.6667, 1.0, 0.5206], ["C", 0.8333, 0.3333, 0.5206], ["C", 0.0, 0.6667, 0.5206], ["C", 0.0, 0.1667, 0.5206], ["Si", 0.1667, 0.5, 0.4799], ["Si", 0.3333, 0.8333, 0.4799], ["Si", 0.1667, 1.0, 0.4799], ["Si", 0.3333, 0.3333, 0.4799], ["Si", 0.5, 0.6667, 0.4799], ["Si", 0.5, 0.1667, 0.4799], ["Si", 0.6667, 0.5, 0.4799], ["Si", 0.8333, 0.8333, 0.4799], ["Si", 0.6667, 1.0, 0.4799], ["Si", 0.8333, 0.3333, 0.4799], ["Si", 0.0, 0.6667, 0.4799], ["Si", 0.0, 0.1667, 0.4799], ["C", 0.1667, 0.6667, 0.4664], ["C", 0.3333, 0.0, 0.4664], ["C", 0.1667, 0.1667, 0.4664], ["C", 0.3333, 0.5, 0.4664], ["C", 0.5, 0.8333, 0.4664], ["C", 0.5, 0.3333, 0.4664], ["C", 0.6667, 0.6667, 0.4664], ["C", 0.8333, 0.0, 0.4664], ["C", 0.6667, 0.1667, 0.4664], ["C", 0.8333, 0.5, 0.4664], ["C", 0.0, 0.8333, 0.4664], ["C", 0.0, 0.3333, 0.4664], ["Si", 0.1667, 0.6667, 0.4259], ["Si", 0.3333, 0.0, 0.4259], ["Si", 0.1667, 0.1667, 0.4259], ["Si", 0.3333, 0.5, 0.4259], ["Si", 0.5, 0.8333, 0.4259], ["Si", 0.5, 0.3333, 0.4259], ["Si", 0.6667, 0.6667, 0.4259], ["Si", 0.8333, 0.0, 0.4259], ["Si", 0.6667, 0.1667, 0.4259], ["Si", 0.8333, 0.5, 0.4259], ["Si", 0.0, 0.8333, 0.4259], ["Si", 0.0, 0.3333, 0.4259], ["C", 1.0, 0.5, 0.4125], ["C", 0.1667, 0.8333, 0.4125], ["C", 0.0, 0.0, 0.4125], ["C", 0.1667, 0.3333, 0.4125], ["C", 0.3333, 0.6667, 0.4125], ["C", 0.3333, 0.1667, 0.4125], ["C", 0.5, 0.5, 0.4125], ["C", 0.6667, 0.8333, 0.4125], ["C", 0.5, 1.0, 0.4125], ["C", 0.6667, 0.3333, 0.4125], ["C", 0.8333, 0.6667, 0.4125], ["C", 0.8333, 0.1667, 0.4125], ["Si", 1.0, 0.5, 0.3719], ["Si", 0.1667, 0.8333, 0.3719], ["Si", 0.0, 0.0, 0.3719], ["Si", 0.1667, 0.3333, 0.3719], ["Si", 0.3333, 0.6667, 0.3719], ["Si", 0.3333, 0.1667, 0.3719], ["Si", 0.5, 0.5, 0.3719], ["Si", 0.6667, 0.8333, 0.3719], ["Si", 0.5, 1.0, 0.3719], ["Si", 0.6667, 0.3333, 0.3719], ["Si", 0.8333, 0.6667, 0.3719], ["Si", 0.8333, 0.1667, 0.3719], ["C", 0.1667, 0.6667, 0.3584], ["C", 0.3333, 0.0, 0.3584], ["C", 0.1667, 0.1667, 0.3584], ["C", 0.3333, 0.5, 0.3584], ["C", 0.5, 0.8333, 0.3584], ["C", 0.5, 0.3333, 0.3584], ["C", 0.6667, 0.6667, 0.3584], ["C", 0.8333, 0.0, 0.3584], ["C", 0.6667, 0.1667, 0.3584], ["C", 0.8333, 0.5, 0.3584], ["C", 0.0, 0.8333, 0.3584], ["C", 0.0, 0.3333, 0.3584], ["H", 0.1667, 0.6667, 0.3354], ["H", 0.3333, 0.0, 0.3354], ["H", 0.1667, 0.1667, 0.3354], ["H", 0.3333, 0.5, 0.3354], ["H", 0.5, 0.8333, 0.3354], ["H", 0.5, 0.3333, 0.3354], ["H", 0.6667, 0.6667, 0.3354], ["H", 0.8333, 0.0, 0.3354], ["H", 0.6667, 0.1667, 0.3354], ["H", 0.8333, 0.5, 0.3354], ["H", 0.0, 0.8333, 0.3354], ["H", 0.0, 0.3333, 0.3354], ["Si", 0.0068, 0.5043, 0.9983], ["Si", 0.1689, 0.8386, 0.0018], ["Si", 0.996, 0.0018, 0.0008], ["Si", 0.1673, 0.3323, 0.9982], ["Si", 0.3401, 0.6656, 0.0004], ["Si", 0.3367, 0.1648, 0.9994], ["Si", 0.4995, 0.4974, 0.998], ["Si", 0.6661, 0.8335, 0.0005], ["Si", 0.4988, 0.9966, 0.0001], ["Si", 0.667, 0.3315, 0.9986], ["Si", 0.8355, 0.6705, 0.9993], ["Si", 0.8332, 0.1704, 0.0003], ["C", 0.1715, 0.6695, 0.0127], ["C", 0.3355, 0.001, 0.0144], ["C", 0.1679, 0.166, 0.0127], ["C", 0.3345, 0.4973, 0.0131], ["C", 0.5013, 0.8329, 0.0143], ["C", 0.5022, 0.3339, 0.0126], ["C", 0.6665, 0.6651, 0.0125], ["C", 0.8312, 0.0015, 0.0141], ["C", 0.6647, 0.1666, 0.0134], ["C", 0.8357, 0.5012, 0.0117], ["C", 0.9993, 0.835, 0.0139], ["C", 0.003, 0.3368, 0.0127], ["Si", 0.1675, 0.6667, 0.0538], ["Si", 0.3339, 0.0006, 0.0544], ["Si", 0.1671, 0.1668, 0.0535], ["Si", 0.3336, 0.4991, 0.0536], ["Si", 0.5003, 0.8334, 0.0543], ["Si", 0.5005, 0.3337, 0.0534], ["Si", 0.6663, 0.6659, 0.0535], ["Si", 0.8328, 0.0003, 0.0542], ["Si", 0.666, 0.1668, 0.0538], ["Si", 0.8336, 0.4999, 0.0532], ["Si", 0.9995, 0.8336, 0.0542], ["Si", 0.0009, 0.3343, 0.0535], ["C", 0.1667, 0.5, 0.0674], ["C", 0.3333, 0.8333, 0.0674], ["C", 0.1667, 1.0, 0.0674], ["C", 0.3333, 0.3333, 0.0674], ["C", 0.5, 0.6667, 0.0674], ["C", 0.5, 0.1667, 0.0674], ["C", 0.6667, 0.5, 0.0674], ["C", 0.8333, 0.8333, 0.0674], ["C", 0.6667, 1.0, 0.0674], ["C", 0.8333, 0.3333, 0.0674], ["C", 0.0, 0.6667, 0.0674], ["C", 0.0, 0.1667, 0.0674], ["Si", 0.1667, 0.5, 0.108], ["Si", 0.3333, 0.8333, 0.108], ["Si", 0.1667, 1.0, 0.108], ["Si", 0.3333, 0.3333, 0.108], ["Si", 0.5, 0.6667, 0.108], ["Si", 0.5, 0.1667, 0.108], ["Si", 0.6667, 0.5, 0.108], ["Si", 0.8333, 0.8333, 0.108], ["Si", 0.6667, 1.0, 0.108], ["Si", 0.8333, 0.3333, 0.108], ["Si", 0.0, 0.6667, 0.108], ["Si", 0.0, 0.1667, 0.108], ["C", 0.1667, 0.6667, 0.1216], ["C", 0.3333, 0.0, 0.1216], ["C", 0.1667, 0.1667, 0.1216], ["C", 0.3333, 0.5, 0.1216], ["C", 0.5, 0.8333, 0.1216], ["C", 0.5, 0.3333, 0.1216], ["C", 0.6667, 0.6667, 0.1216], ["C", 0.8333, 0.0, 0.1216], ["C", 0.6667, 0.1667, 0.1216], ["C", 0.8333, 0.5, 0.1216], ["C", 0.0, 0.8333, 0.1216], ["C", 0.0, 0.3333, 0.1216], ["Si", 0.1667, 0.6667, 0.1621], ["Si", 0.3333, 0.0, 0.1621], ["Si", 0.1667, 0.1667, 0.1621], ["Si", 0.3333, 0.5, 0.1621], ["Si", 0.5, 0.8333, 0.1621], ["Si", 0.5, 0.3333, 0.1621], ["Si", 0.6667, 0.6667, 0.1621], ["Si", 0.8333, 0.0, 0.1621], ["Si", 0.6667, 0.1667, 0.1621], ["Si", 0.8333, 0.5, 0.1621], ["Si", 0.0, 0.8333, 0.1621], ["Si", 0.0, 0.3333, 0.1621], ["C", 1.0, 0.5, 0.1755], ["C", 0.1667, 0.8333, 0.1755], ["C", 0.0, 0.0, 0.1755], ["C", 0.1667, 0.3333, 0.1755], ["C", 0.3333, 0.6667, 0.1755], ["C", 0.3333, 0.1667, 0.1755], ["C", 0.5, 0.5, 0.1755], ["C", 0.6667, 0.8333, 0.1755], ["C", 0.5, 1.0, 0.1755], ["C", 0.6667, 0.3333, 0.1755], ["C", 0.8333, 0.6667, 0.1755], ["C", 0.8333, 0.1667, 0.1755], ["Si", 1.0, 0.5, 0.2161], ["Si", 0.1667, 0.8333, 0.2161], ["Si", 0.0, 0.0, 0.2161], ["Si", 0.1667, 0.3333, 0.2161], ["Si", 0.3333, 0.6667, 0.2161], ["Si", 0.3333, 0.1667, 0.2161], ["Si", 0.5, 0.5, 0.2161], ["Si", 0.6667, 0.8333, 0.2161], ["Si", 0.5, 1.0, 0.2161], ["Si", 0.6667, 0.3333, 0.2161], ["Si", 0.8333, 0.6667, 0.2161], ["Si", 0.8333, 0.1667, 0.2161], ["C", 0.1667, 0.6667, 0.2296], ["C", 0.3333, 0.0, 0.2296], ["C", 0.1667, 0.1667, 0.2296], ["C", 0.3333, 0.5, 0.2296], ["C", 0.5, 0.8333, 0.2296], ["C", 0.5, 0.3333, 0.2296], ["C", 0.6667, 0.6667, 0.2296], ["C", 0.8333, 0.0, 0.2296], ["C", 0.6667, 0.1667, 0.2296], ["C", 0.8333, 0.5, 0.2296], ["C", 0.0, 0.8333, 0.2296], ["C", 0.0, 0.3333, 0.2296], ["H", 0.1667, 0.6667, 0.2526], ["H", 0.3333, 0.0, 0.2526], ["H", 0.1667, 0.1667, 0.2526], ["H", 0.3333, 0.5, 0.2526], ["H", 0.5, 0.8333, 0.2526], ["H", 0.5, 0.3333, 0.2526], ["H", 0.6667, 0.6667, 0.2526], ["H", 0.8333, 0.0, 0.2526], ["H", 0.6667, 0.1667, 0.2526], ["H", 0.8333, 0.5, 0.2526], ["H", 0.0, 0.8333, 0.2526], ["H", 0.0, 0.3333, 0.2526], ["Y", 0.2426, 0.7386, 0.9376], ["Y", 0.272, 0.7677, 0.8274], ["O", 0.6691, 0.3486, 0.6207], ["O", 0.0341, 0.0016, 0.8006], ["Y", 0.8035, 0.0138, 0.9373], ["O", 0.5165, 0.5184, 0.6218], ["O", 0.8532, 0.6945, 0.787], ["O", 0.7802, 0.9061, 0.7488], ["Sc", 0.8417, 0.5098, 0.9433], ["Sc", 0.6916, 0.7045, 0.6493], ["Y", 0.5356, 0.8936, 0.8892], ["O", 0.5311, 0.0852, 0.7425], ["Y", 0.2453, 0.269, 0.7167], ["Sc", 0.6881, 0.475, 0.703], ["Sc", 0.9272, 0.3899, 0.7146], ["O", 0.3623, 0.6747, 0.9068], ["O", 0.1816, 0.6776, 0.6673], ["O", 0.3736, 0.937, 0.9094], ["Y", 0.4273, 0.8615, 0.656], ["O", 0.6616, 0.8164, 0.9101], ["O", 0.3353, 0.1773, 0.6248], ["O", 0.6595, 0.8282, 0.9653], ["O", 0.0925, 0.0825, 0.7415], ["O", 0.3442, 0.1876, 0.7799], ["Sc", 0.8058, 0.2999, 0.7766], ["O", 0.7717, 0.4712, 0.9024], ["O", 0.1306, 0.8182, 0.8549], ["O", 0.0393, 0.7155, 0.9166], ["O", 0.018, 0.5246, 0.9628], ["O", 0.4867, 0.9848, 0.9654], ["O", 0.6723, 0.3314, 0.9627], ["O", 0.2925, 0.4092, 0.8266], ["Sc", 0.9926, 0.8217, 0.8219], ["O", 0.3851, 0.7807, 0.7105], ["O", 0.2445, 0.609, 0.796], ["O", 0.2585, 0.4605, 0.697], ["O", 0.8225, 0.1796, 0.6234], ["O", 0.4939, 0.4946, 0.9623], ["O", 0.1728, 0.3276, 0.9635], ["Sc", 0.528, 0.2652, 0.7589], ["O", 0.9468, 0.3001, 0.6758], ["Y", 0.1855, 0.791, 0.7058], ["Sc", 0.2944, 0.5851, 0.7309], ["Sc", 0.3801, 0.5264, 0.7864], ["O", 0.6198, 0.2911, 0.6734], ["O", 0.847, 0.645, 0.844], ["O", 0.93, 0.4891, 0.7975], ["Y", 0.1747, 0.4765, 0.6548], ["O", 0.4987, 0.0087, 0.6225], ["O", 0.9857, 0.4927, 0.6244], ["Y", 0.299, 0.281, 0.9347], ["Y", 0.083, 0.4138, 0.8182], ["O", 0.7641, 0.6605, 0.7252], ["O", 0.5881, 0.5262, 0.6731], ["Sc", 0.5729, 0.4094, 0.8862], ["O", 0.6752, 0.0933, 0.9124], ["O", 0.4659, 0.2958, 0.7188], ["O", 0.2507, 0.4042, 0.7556], ["Sc", 0.7248, 0.5043, 0.8122], ["Y", 0.5969, 0.9238, 0.7286], ["Sc", 0.8013, 0.3276, 0.6507], ["Y", 0.9721, 0.609, 0.8754], ["O", 0.1402, 0.5506, 0.8569], ["O", 0.5603, 0.5025, 0.7862], ["O", 0.8855, 0.2303, 0.7423], ["O", 0.6368, 0.2949, 0.7958], ["O", 0.7609, 0.394, 0.7385], ["O", 0.8354, 0.673, 0.624], ["Sc", 0.0307, 0.874, 0.9415], ["O", 0.4919, 0.6872, 0.7551], ["O", 0.1185, 0.049, 0.9145], ["O", 0.1686, 0.8527, 0.9666], ["O", 0.0335, 0.8268, 0.6773], ["O", 0.6653, 0.8435, 0.6241], ["O", 0.1565, 0.3253, 0.6232], ["Sc", 0.1719, 0.9983, 0.7719], ["O", 0.828, 0.173, 0.966], ["O", 0.4307, 0.474, 0.8996], ["O", 0.0063, 0.0055, 0.6244], ["Sc", 0.011, 0.6556, 0.7677], ["O", 0.1009, 0.1126, 0.6808], ["Y", 0.9335, 0.8902, 0.7125], ["O", 0.0922, 0.5763, 0.7335], ["Sc", 0.3941, 0.2792, 0.8209], ["O", 0.7792, 0.87, 0.6786], ["O", 0.8754, 0.5085, 0.6807], ["O", 0.5701, 0.4121, 0.8444], ["Sc", 0.3423, 0.5619, 0.8701], ["O", 0.3397, 0.6655, 0.6247], ["Sc", 0.0029, 0.6696, 0.6497], ["Y", 0.897, 0.0793, 0.6562], ["O", 0.0811, 0.8329, 0.7411], ["O", 0.3521, 0.1636, 0.9646], ["Sc", 0.5092, 0.1302, 0.6998], ["O", 0.6116, 0.0233, 0.6864], ["O", 0.1466, 0.8183, 0.7955], ["O", 0.4481, 0.2234, 0.9063], ["O", 0.445, 0.7541, 0.8501], ["Sc", 0.5372, 0.133, 0.935], ["Sc", 0.6903, 0.6896, 0.7607], ["Sc", 0.5118, 0.661, 0.9366], ["O", 0.3566, 0.666, 0.9653], ["Sc", 0.1711, 0.0127, 0.6525], ["O", 0.8999, 0.2189, 0.8026], ["Sc", 0.5145, 0.3563, 0.6444], ["Y", 0.9431, 0.0988, 0.7707], ["O", 0.3283, 0.9964, 0.6791], ["Y", 0.2567, 0.0179, 0.8841], ["O", 0.9754, 0.993, 0.9657], ["O", 0.1596, 0.8448, 0.6239], ["O", 0.3237, 0.1115, 0.8435], ["O", 0.8482, 0.6809, 0.9634]]}, "structure_after_r2scan": {"lattice_angstrom": [[9.228, 5.328, 0.0], [-9.228, 5.328, 0.0], [0.0, 0.0, 46.606]], "sites_fractional": [["Si", 0.9976, 0.4954, 0.5878], ["Si", 0.1655, 0.8336, 0.5882], ["Si", 0.9995, 0.9989, 0.5888], ["Si", 0.1649, 0.3287, 0.5878], ["Si", 0.3343, 0.6639, 0.5887], ["Si", 0.3312, 0.1655, 0.5888], ["Si", 0.5004, 0.5025, 0.5873], ["Si", 0.6649, 0.8358, 0.589], ["Si", 0.4984, 0.0013, 0.588], ["Si", 0.667, 0.3344, 0.5856], ["Si", 0.8329, 0.667, 0.5881], ["Si", 0.8306, 0.1669, 0.5878], ["C", 0.166, 0.6651, 0.5758], ["C", 0.3313, 0.0, 0.5748], ["C", 0.1655, 0.1635, 0.5746], ["C", 0.3321, 0.498, 0.5745], ["C", 0.4988, 0.8331, 0.575], ["C", 0.4979, 0.3329, 0.5747], ["C", 0.6676, 0.6696, 0.5749], ["C", 0.8329, 0.0004, 0.5755], ["C", 0.6654, 0.1667, 0.5739], ["C", 0.8345, 0.5018, 0.5742], ["C", 0.9988, 0.8327, 0.5748], ["C", 0.9988, 0.3316, 0.5743], ["Si", 0.1666, 0.6663, 0.5345], ["Si", 0.3327, 0.0, 0.5342], ["Si", 0.1665, 0.1657, 0.5342], ["Si", 0.3331, 0.4997, 0.5341], ["Si", 0.4998, 0.833, 0.5343], ["Si", 0.4988, 0.3327, 0.5339], ["Si", 0.667, 0.6677, 0.5342], ["Si", 0.8333, 0.9999, 0.5344], ["Si", 0.6664, 0.1663, 0.5337], ["Si", 0.8341, 0.5008, 0.5338], ["Si", 0.9997, 0.8333, 0.5342], ["Si", 0.9997, 0.333, 0.534], ["C", 0.1667, 0.5, 0.5206], ["C", 0.3333, 0.8333, 0.5206], ["C", 0.1667, 1.0, 0.5206], ["C", 0.3333, 0.3333, 0.5206], ["C", 0.5, 0.6667, 0.5206], ["C", 0.5, 0.1667, 0.5206], ["C", 0.6667, 0.5, 0.5206], ["C", 0.8333, 0.8333, 0.5206], ["C", 0.6667, 1.0, 0.5206], ["C", 0.8333, 0.3333, 0.5206], ["C", 0.0, 0.6667, 0.5206], ["C", 0.0, 0.1667, 0.5206], ["Si", 0.1667, 0.5, 0.4799], ["Si", 0.3333, 0.8333, 0.4799], ["Si", 0.1667, 1.0, 0.4799], ["Si", 0.3333, 0.3333, 0.4799], ["Si", 0.5, 0.6667, 0.4799], ["Si", 0.5, 0.1667, 0.4799], ["Si", 0.6667, 0.5, 0.4799], ["Si", 0.8333, 0.8333, 0.4799], ["Si", 0.6667, 1.0, 0.4799], ["Si", 0.8333, 0.3333, 0.4799], ["Si", 0.0, 0.6667, 0.4799], ["Si", 0.0, 0.1667, 0.4799], ["C", 0.1667, 0.6667, 0.4664], ["C", 0.3333, 0.0, 0.4664], ["C", 0.1667, 0.1667, 0.4664], ["C", 0.3333, 0.5, 0.4664], ["C", 0.5, 0.8333, 0.4664], ["C", 0.5, 0.3333, 0.4664], ["C", 0.6667, 0.6667, 0.4664], ["C", 0.8333, 0.0, 0.4664], ["C", 0.6667, 0.1667, 0.4664], ["C", 0.8333, 0.5, 0.4664], ["C", 0.0, 0.8333, 0.4664], ["C", 0.0, 0.3333, 0.4664], ["Si", 0.1667, 0.6667, 0.4259], ["Si", 0.3333, 0.0, 0.4259], ["Si", 0.1667, 0.1667, 0.4259], ["Si", 0.3333, 0.5, 0.4259], ["Si", 0.5, 0.8333, 0.4259], ["Si", 0.5, 0.3333, 0.4259], ["Si", 0.6667, 0.6667, 0.4259], ["Si", 0.8333, 0.0, 0.4259], ["Si", 0.6667, 0.1667, 0.4259], ["Si", 0.8333, 0.5, 0.4259], ["Si", 0.0, 0.8333, 0.4259], ["Si", 0.0, 0.3333, 0.4259], ["C", 1.0, 0.5, 0.4125], ["C", 0.1667, 0.8333, 0.4125], ["C", 0.0, 0.0, 0.4125], ["C", 0.1667, 0.3333, 0.4125], ["C", 0.3333, 0.6667, 0.4125], ["C", 0.3333, 0.1667, 0.4125], ["C", 0.5, 0.5, 0.4125], ["C", 0.6667, 0.8333, 0.4125], ["C", 0.5, 1.0, 0.4125], ["C", 0.6667, 0.3333, 0.4125], ["C", 0.8333, 0.6667, 0.4125], ["C", 0.8333, 0.1667, 0.4125], ["Si", 1.0, 0.5, 0.3719], ["Si", 0.1667, 0.8333, 0.3719], ["Si", 0.0, 0.0, 0.3719], ["Si", 0.1667, 0.3333, 0.3719], ["Si", 0.3333, 0.6667, 0.3719], ["Si", 0.3333, 0.1667, 0.3719], ["Si", 0.5, 0.5, 0.3719], ["Si", 0.6667, 0.8333, 0.3719], ["Si", 0.5, 1.0, 0.3719], ["Si", 0.6667, 0.3333, 0.3719], ["Si", 0.8333, 0.6667, 0.3719], ["Si", 0.8333, 0.1667, 0.3719], ["C", 0.1667, 0.6667, 0.3584], ["C", 0.3333, 0.0, 0.3584], ["C", 0.1667, 0.1667, 0.3584], ["C", 0.3333, 0.5, 0.3584], ["C", 0.5, 0.8333, 0.3584], ["C", 0.5, 0.3333, 0.3584], ["C", 0.6667, 0.6667, 0.3584], ["C", 0.8333, 0.0, 0.3584], ["C", 0.6667, 0.1667, 0.3584], ["C", 0.8333, 0.5, 0.3584], ["C", 0.0, 0.8333, 0.3584], ["C", 0.0, 0.3333, 0.3584], ["H", 0.1667, 0.6667, 0.3354], ["H", 0.3333, 0.0, 0.3354], ["H", 0.1667, 0.1667, 0.3354], ["H", 0.3333, 0.5, 0.3354], ["H", 0.5, 0.8333, 0.3354], ["H", 0.5, 0.3333, 0.3354], ["H", 0.6667, 0.6667, 0.3354], ["H", 0.8333, 0.0, 0.3354], ["H", 0.6667, 0.1667, 0.3354], ["H", 0.8333, 0.5, 0.3354], ["H", 0.0, 0.8333, 0.3354], ["H", 0.0, 0.3333, 0.3354], ["Si", 0.0045, 0.5021, 0.9987], ["Si", 0.1674, 0.8382, 0.0017], ["Si", 0.9959, 0.0006, 0.0004], ["Si", 0.1673, 0.3315, 0.9981], ["Si", 0.3392, 0.6654, 0.0016], ["Si", 0.3363, 0.1644, 0.9993], ["Si", 0.4987, 0.4967, 0.9986], ["Si", 0.6656, 0.8333, 0.0014], ["Si", 0.4986, 0.996, 0.0007], ["Si", 0.6652, 0.3295, 0.9991], ["Si", 0.8336, 0.6688, 0.9996], ["Si", 0.8331, 0.1701, 0.0005], ["C", 0.1698, 0.669, 0.0127], ["C", 0.3344, 0.0003, 0.0142], ["C", 0.1674, 0.165, 0.0123], ["C", 0.3335, 0.4963, 0.0134], ["C", 0.5009, 0.8327, 0.0148], ["C", 0.501, 0.3328, 0.0127], ["C", 0.6659, 0.6647, 0.0128], ["C", 0.832, 0.0014, 0.014], ["C", 0.6648, 0.1658, 0.0137], ["C", 0.8341, 0.4998, 0.0118], ["C", 0.9982, 0.834, 0.0137], ["C", 0.0031, 0.336, 0.0127], ["Si", 0.1672, 0.6668, 0.0538], ["Si", 0.3337, 0.0004, 0.0543], ["Si", 0.1669, 0.1665, 0.0534], ["Si", 0.3333, 0.4987, 0.0538], ["Si", 0.5003, 0.8335, 0.0546], ["Si", 0.5001, 0.3333, 0.0535], ["Si", 0.6662, 0.6657, 0.0537], ["Si", 0.833, 0.0003, 0.0542], ["Si", 0.666, 0.1665, 0.0539], ["Si", 0.8332, 0.4995, 0.0533], ["Si", 0.9993, 0.8335, 0.0542], ["Si", 0.001, 0.3342, 0.0535], ["C", 0.1667, 0.5, 0.0674], ["C", 0.3333, 0.8333, 0.0674], ["C", 0.1667, 1.0, 0.0674], ["C", 0.3333, 0.3333, 0.0674], ["C", 0.5, 0.6667, 0.0674], ["C", 0.5, 0.1667, 0.0674], ["C", 0.6667, 0.5, 0.0674], ["C", 0.8333, 0.8333, 0.0674], ["C", 0.6667, 1.0, 0.0674], ["C", 0.8333, 0.3333, 0.0674], ["C", 0.0, 0.6667, 0.0674], ["C", 0.0, 0.1667, 0.0674], ["Si", 0.1667, 0.5, 0.108], ["Si", 0.3333, 0.8333, 0.108], ["Si", 0.1667, 1.0, 0.108], ["Si", 0.3333, 0.3333, 0.108], ["Si", 0.5, 0.6667, 0.108], ["Si", 0.5, 0.1667, 0.108], ["Si", 0.6667, 0.5, 0.108], ["Si", 0.8333, 0.8333, 0.108], ["Si", 0.6667, 1.0, 0.108], ["Si", 0.8333, 0.3333, 0.108], ["Si", 0.0, 0.6667, 0.108], ["Si", 0.0, 0.1667, 0.108], ["C", 0.1667, 0.6667, 0.1216], ["C", 0.3333, 0.0, 0.1216], ["C", 0.1667, 0.1667, 0.1216], ["C", 0.3333, 0.5, 0.1216], ["C", 0.5, 0.8333, 0.1216], ["C", 0.5, 0.3333, 0.1216], ["C", 0.6667, 0.6667, 0.1216], ["C", 0.8333, 0.0, 0.1216], ["C", 0.6667, 0.1667, 0.1216], ["C", 0.8333, 0.5, 0.1216], ["C", 0.0, 0.8333, 0.1216], ["C", 0.0, 0.3333, 0.1216], ["Si", 0.1667, 0.6667, 0.1621], ["Si", 0.3333, 0.0, 0.1621], ["Si", 0.1667, 0.1667, 0.1621], ["Si", 0.3333, 0.5, 0.1621], ["Si", 0.5, 0.8333, 0.1621], ["Si", 0.5, 0.3333, 0.1621], ["Si", 0.6667, 0.6667, 0.1621], ["Si", 0.8333, 0.0, 0.1621], ["Si", 0.6667, 0.1667, 0.1621], ["Si", 0.8333, 0.5, 0.1621], ["Si", 0.0, 0.8333, 0.1621], ["Si", 0.0, 0.3333, 0.1621], ["C", 1.0, 0.5, 0.1755], ["C", 0.1667, 0.8333, 0.1755], ["C", 0.0, 0.0, 0.1755], ["C", 0.1667, 0.3333, 0.1755], ["C", 0.3333, 0.6667, 0.1755], ["C", 0.3333, 0.1667, 0.1755], ["C", 0.5, 0.5, 0.1755], ["C", 0.6667, 0.8333, 0.1755], ["C", 0.5, 1.0, 0.1755], ["C", 0.6667, 0.3333, 0.1755], ["C", 0.8333, 0.6667, 0.1755], ["C", 0.8333, 0.1667, 0.1755], ["Si", 1.0, 0.5, 0.2161], ["Si", 0.1667, 0.8333, 0.2161], ["Si", 0.0, 0.0, 0.2161], ["Si", 0.1667, 0.3333, 0.2161], ["Si", 0.3333, 0.6667, 0.2161], ["Si", 0.3333, 0.1667, 0.2161], ["Si", 0.5, 0.5, 0.2161], ["Si", 0.6667, 0.8333, 0.2161], ["Si", 0.5, 1.0, 0.2161], ["Si", 0.6667, 0.3333, 0.2161], ["Si", 0.8333, 0.6667, 0.2161], ["Si", 0.8333, 0.1667, 0.2161], ["C", 0.1667, 0.6667, 0.2296], ["C", 0.3333, 0.0, 0.2296], ["C", 0.1667, 0.1667, 0.2296], ["C", 0.3333, 0.5, 0.2296], ["C", 0.5, 0.8333, 0.2296], ["C", 0.5, 0.3333, 0.2296], ["C", 0.6667, 0.6667, 0.2296], ["C", 0.8333, 0.0, 0.2296], ["C", 0.6667, 0.1667, 0.2296], ["C", 0.8333, 0.5, 0.2296], ["C", 0.0, 0.8333, 0.2296], ["C", 0.0, 0.3333, 0.2296], ["H", 0.1667, 0.6667, 0.2526], ["H", 0.3333, 0.0, 0.2526], ["H", 0.1667, 0.1667, 0.2526], ["H", 0.3333, 0.5, 0.2526], ["H", 0.5, 0.8333, 0.2526], ["H", 0.5, 0.3333, 0.2526], ["H", 0.6667, 0.6667, 0.2526], ["H", 0.8333, 0.0, 0.2526], ["H", 0.6667, 0.1667, 0.2526], ["H", 0.8333, 0.5, 0.2526], ["H", 0.0, 0.8333, 0.2526], ["H", 0.0, 0.3333, 0.2526], ["Y", 0.2262, 0.7209, 0.9396], ["Y", 0.2943, 0.792, 0.8247], ["O", 0.6721, 0.344, 0.6208], ["O", 0.0284, 0.9551, 0.8002], ["Y", 0.799, 0.0136, 0.938], ["O", 0.5154, 0.51, 0.6225], ["O", 0.8335, 0.6483, 0.7866], ["O", 0.7841, 0.8837, 0.7499], ["Sc", 0.8336, 0.503, 0.9433], ["Sc", 0.6844, 0.688, 0.6487], ["Y", 0.5287, 0.8899, 0.8912], ["O", 0.5555, 0.0723, 0.7395], ["Y", 0.2467, 0.2441, 0.715], ["Sc", 0.6954, 0.457, 0.7024], ["Sc", 0.9372, 0.3668, 0.7142], ["O", 0.359, 0.669, 0.9106], ["O", 0.1827, 0.6657, 0.6659], ["O", 0.3586, 0.9227, 0.9115], ["Y", 0.4285, 0.8477, 0.6537], ["O", 0.6579, 0.8135, 0.911], ["O", 0.3333, 0.1693, 0.625], ["O", 0.6595, 0.8295, 0.9662], ["O", 0.0989, 0.0566, 0.7413], ["O", 0.3483, 0.1257, 0.778], ["Sc", 0.8131, 0.27, 0.7764], ["O", 0.7564, 0.4558, 0.9027], ["O", 0.1199, 0.777, 0.8535], ["O", 0.0261, 0.6973, 0.9163], ["O", 0.0125, 0.5207, 0.9631], ["O", 0.4889, 0.9845, 0.9659], ["O", 0.6677, 0.3267, 0.963], ["O", 0.2544, 0.3161, 0.8153], ["Sc", 0.9795, 0.7668, 0.8195], ["O", 0.3969, 0.7677, 0.7075], ["O", 0.2733, 0.5866, 0.8042], ["O", 0.2699, 0.4386, 0.6935], ["O", 0.8233, 0.1704, 0.623], ["O", 0.4955, 0.4946, 0.9628], ["O", 0.174, 0.325, 0.9632], ["Sc", 0.5327, 0.2368, 0.7578], ["O", 0.948, 0.2826, 0.675], ["Y", 0.1901, 0.7726, 0.7045], ["Sc", 0.306, 0.5655, 0.7272], ["Sc", 0.3662, 0.4801, 0.7848], ["O", 0.6221, 0.277, 0.6728], ["O", 0.8338, 0.5925, 0.8432], ["O", 0.9464, 0.4606, 0.7941], ["Y", 0.174, 0.4628, 0.6536], ["O", 0.4962, 0.005, 0.6224], ["O", 0.9856, 0.4827, 0.6239], ["Y", 0.286, 0.2654, 0.9334], ["Y", 0.0861, 0.3897, 0.8202], ["O", 0.7674, 0.6385, 0.7255], ["O", 0.5975, 0.5124, 0.6731], ["Sc", 0.5599, 0.3931, 0.8846], ["O", 0.6671, 0.0916, 0.9135], ["O", 0.4742, 0.2765, 0.7187], ["O", 0.2442, 0.3787, 0.7513], ["Sc", 0.701, 0.4607, 0.8118], ["Y", 0.617, 0.9054, 0.723], ["Sc", 0.8029, 0.3154, 0.6499], ["Y", 0.9636, 0.5729, 0.8762], ["O", 0.1119, 0.4806, 0.8642], ["O", 0.5476, 0.457, 0.783], ["O", 0.8932, 0.2045, 0.7418], ["O", 0.6396, 0.2624, 0.7953], ["O", 0.79, 0.3942, 0.74], ["O", 0.8344, 0.6669, 0.6242], ["Sc", 0.0208, 0.8624, 0.9408], ["O", 0.4892, 0.6558, 0.7531], ["O", 0.1155, 0.0333, 0.9124], ["O", 0.1631, 0.8501, 0.9663], ["O", 0.0323, 0.8102, 0.6769], ["O", 0.6659, 0.8392, 0.6249], ["O", 0.1597, 0.3183, 0.6222], ["Sc", 0.1609, 0.951, 0.7702], ["O", 0.8305, 0.1751, 0.9662], ["O", 0.4145, 0.4538, 0.8977], ["O", 0.0023, 0.9967, 0.6244], ["Sc", 0.9734, 0.6033, 0.7619], ["O", 0.0885, 0.0881, 0.6812], ["Y", 0.9342, 0.8713, 0.7119], ["O", 0.1034, 0.5553, 0.7309], ["Sc", 0.3781, 0.2129, 0.8182], ["O", 0.7623, 0.8485, 0.6815], ["O", 0.8804, 0.4925, 0.6803], ["O", 0.5395, 0.3664, 0.8425], ["Sc", 0.3245, 0.5577, 0.8757], ["O", 0.3395, 0.6563, 0.6239], ["Sc", 0.0019, 0.657, 0.6487], ["Y", 0.8797, 0.0565, 0.6562], ["O", 0.0673, 0.7959, 0.739], ["O", 0.3522, 0.1628, 0.9641], ["Sc", 0.5144, 0.1106, 0.698], ["O", 0.6259, 0.0164, 0.6823], ["O", 0.1305, 0.7677, 0.7925], ["O", 0.4347, 0.2062, 0.9039], ["O", 0.4259, 0.7476, 0.8544], ["Sc", 0.527, 0.1296, 0.9362], ["Sc", 0.683, 0.6628, 0.76], ["Sc", 0.5125, 0.6631, 0.9398], ["O", 0.3557, 0.6659, 0.9665], ["Sc", 0.1657, 0.9987, 0.6516], ["O", 0.9012, 0.1897, 0.8032], ["Sc", 0.5156, 0.3436, 0.6441], ["Y", 0.9548, 0.0767, 0.7718], ["O", 0.3272, 0.9825, 0.6791], ["Y", 0.2505, 0.9909, 0.883], ["O", 0.9765, 0.9904, 0.965], ["O", 0.1576, 0.8354, 0.6236], ["O", 0.3459, 0.0364, 0.8392], ["O", 0.8435, 0.6759, 0.9635]]}, "definitions": "The barrier for holes is the channel's valence edge less the insulator's, and that for electrons is the insulator's conduction edge less the channel's. By our own rule, the glass's valence edge passes over one filled level for every 20 anions, which in oxides usually puts it 0.2 to 0.7 eV under the highest, and with nitrogen can put it further. Its conduction edge passes over up to as many empty levels that are spread over fewer than ten atoms.", "run_times": ["r²SCAN and HSE06 on the channel's crystal (8 atoms): 8 s on 16 vCPUs (Intel Xeon).", "melt, quench and vibrations of the glass with PET-MAD, 6 runs (100 atoms): 2,386 to 2,491 s each on 4 vCPUs (AMD EPYC).", "r²SCAN relaxation of the glass in the DFT code, 6 runs (100 atoms): 140 to 402 s each on 16 vCPUs (AMD EPYC, Intel Xeon).", "levels of the glass in the DFT code, once with HSE06 and twice with dielectric-dependent PBE0, 6 runs (100 atoms): 221 to 456 s each on 16 vCPUs (AMD EPYC, Intel Xeon).", "melt and quench of the insulator on the channel with PET-MAD, 10 runs (280 atoms): 610 to 1,450 s each on 16 vCPUs (AMD EPYC, Intel Xeon).", "r²SCAN relaxation of the stack in the DFT code, 10 runs (376 atoms): 204 to 791 s each on 16 vCPUs (AMD EPYC, Intel Xeon)."]}